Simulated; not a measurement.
{"formula": "Ba9Sb3N2", "space_group": "P-3m1", "property": "Bader charges", "method": {"name": "r²SCAN+rVV10, with Bader's analysis of the density", "program": "our DFT code", "known_error": "In our tests on over 100 crystals, our DFT code's and VASP's mean charges of an element differed by 0.01 e in the median, and by about 0.3 e at most, in perchlorates, where our DFT code's match a calculation with all the electrons."}, "notes": ["Sites are numbered by element in the order of the structure's list, and are given only where an element's atoms differ by 0.05 e or more.", "A Bader charge is not an oxidation state: in a salt it's usually smaller, and in an alloy it also counts how the atoms share the space.", "Our own script averages the atoms' charges, and gives any maximum of the density on a bond between two like atoms of a non-metal or metalloid to those atoms.", "Electrons between the atoms, as in an electride, count as an atom's unless the density has a maximum there.", "The values leave out spin–orbit coupling.", "The remaining notes are on the crystal's structure and ground state.", "r²SCAN+rVV10 can give a metal moments that are too large, or that the real one lacks, and can choose the wrong order."], "values": {"mean_charges_e": {"Ba": 1.09, "Sb": -1.98, "N": -1.82}, "charges_of_unlike_sites_e": {"Ba1": 1.17, "Ba2": 1.06}, "mean_basin_volumes_Å3": {"Ba": 30.6, "Sb": 57.3, "N": 17.8}, "electrons_outside_the_atoms_per_formula_unit": 0.26}, "structure": {"cell": {"a": 7.699, "c": 9.483}, "sites": [["Ba", "3e", 0.5, 0, 0], ["Ba", "6i", 0.1711, 0.8289, 0.3254], ["Sb", "1a", 0, 0, 0], ["Sb", "2d", "1/3", "2/3", 0.6672], ["N", "2d", "1/3", "2/3", 0.1819]], "relaxed_in": "r²SCAN+rVV10", "starting_structure": "a calculated one from the Alexandria database"}, "ground_state": {"method": "r²SCAN+rVV10", "program": "our DFT code", "energy_above_hull_meV_per_atom": 61, "magnetic_order": "ferromagnetic"}, "notes_on_the_results": {"notes": ["The density has maxima away from the nuclei, whose 0.26 electrons per formula unit belong to no atom."]}, "run_times": {"this_property": ["Our DFT code, r²SCAN+rVV10 single point with Bader charges (14 atoms, 243 k-points, spin-polarised): 52 s on 16 vCPUs (Intel Xeon)."]}}